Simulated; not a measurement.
{"material": "monolayer arsenene on ZrN(100)", "family": "contacts to monolayer semiconductors", "design": {"channel": "arsenene", "contact": "ZrN", "face": null}, "system": "monolayer arsenene on ZrN(100)", "channel": "arsenene", "contact": "ZrN", "contact_structure": "rock salt", "contact_face": "(100)", "method": "One unstrained sheet on a slab of the contact, relaxed in r²SCAN+rVV10 by our DFT code, with 0.1 eV of Gaussian smearing, from a structure that the learned potential PET-MAD had chosen and relaxed. The free sheet's HSE06 band edges, with spin–orbit shifts from r²SCAN in VASP, are placed by the electrostatic potential at the sheet's innermost atoms. The values are the cells' weighted mean.", "check_against_measurements": {"summary": "Against published spectra of 18 monolayers on clean conductors (such as those of Bruix et al.), hole barriers were 0.20 eV off (root mean square, and 0.64 at worst), and the change from one channel to another 0.13 eV off, while three monolayer transistors' electron barriers (Xing et al. and Liu et al.) were 0.16 to 0.63 eV under the calculated ones. The change from one contact to another is much less sure: in those spectra it was 0.23 eV off, no better than predicting no change (0.20), and in devices, mostly of thicker flakes that were calculated as one sheet, it was 0.34 eV off against 0.42, a gain that rests on one laboratory's series, with only 5 of 14 large calculated changes measured at half their size or more. One more measured contact gave no result, as its relaxation didn't settle. A later comparison, with one spectrum each of MoSSe, WSSe, PtTe₂, phosphorene, arsenene and PbI₂ (such as that of Sakano et al.), was worse: their hole barriers were 0.38 eV off (0.73 for phosphorene), and a change of channel 0.41 eV, against 0.73 for predicting none. Beyond those, only the dichalcogenides of Mo and W, PtSe₂, InSe and GaSe were compared. The other properties, the metallic compounds and most of the other contacts weren't.", "properties": {"electron barrier": {"bar": "missed, with an error of 0.23 eV in a change of contact in spectra, against 0.20 for predicting no change, though it met the bar in devices and, over all the spectra, for a change of channel", "least_change_taken_as_resolved": "0.45 eV"}, "hole barrier": {"bar": "missed, with an error of 0.23 eV in a change of contact in spectra, against 0.20 for predicting no change, though it met the bar in devices and, over all the spectra, for a change of channel", "least_change_taken_as_resolved": "0.45 eV"}}, "failed": {"a barrier's change between two contacts, against spectra": "an error in a change of 0.23 eV, against a bar of 0.40 and 0.20 for predicting no change, though it beat that against devices"}}, "limits": "This is an ideal, clean and static contact to an undoped sheet, unlike a metal that is evaporated straight onto one. The free sheet's edges are moved rigidly, which leaves out the contact's screening of the gap and the mixing of their states. Barriers read from transistors can be far lower. Only pure Fe, Co and Ni have spin, and no charge density wave is looked for, though a contact's free top layer can relax into one. The sheet can shift one thin slab's work function by up to about 0.3 eV.", "caution": "Some of these results are doubtful; see the notes after them.", "definitions": "The electron barrier is the sheet's conduction edge less the Fermi level, and the hole barrier the Fermi level less its valence edge. The spacing is between the two facing planes of atoms. The work of separation parts the two without letting either relax.", "free_sheet": {"structure": "buckled honeycomb", "lattice_A": [3.559, 3.559], "ionisation_energy_eV": 5.683, "electron_affinity_eV": 3.578}, "values": {"electron_barrier_eV": 0.337, "hole_barrier_eV": 1.768, "work_function_of_slab_underside_eV": 2.212, "vacuum_level_change_on_adding_sheet_eV": 1.633, "rigid_work_of_separation_J_per_m2": 1.421, "spacing_between_outer_planes_A": 2.91}, "cells": [{"contact_thickness": "4 planes", "contact_strains": [0.008, -0.0301], "area_A2": 153.61, "weight": 0.5, "values": {"electron_barrier_eV": 0.364, "hole_barrier_eV": 1.74, "work_function_of_slab_underside_eV": 2.182, "vacuum_level_change_on_adding_sheet_eV": 1.691, "rigid_work_of_separation_J_per_m2": 1.484, "spacing_between_outer_planes_A": 2.897}, "largest_force_eV_per_A": 0.021, "structure_from_learned_potential": {"cell_A": [[-1.78, 9.248, 0.0], [-16.017, -3.083, 0.0], [0.0, 0.0, 25.811]], "symbols": ["As", "As", "As", "As", "As", "As", "As", "As", "As", "As", "As", "As", "As", "As", "As", "As", "As", "As", "As", "As", "As", "As", "As", "As", "As", "As", "As", "As", "Zr", "Zr", "Zr", "Zr", "Zr", "Zr", "Zr", "Zr", "Zr", "Zr", "Zr", "Zr", "Zr", "Zr", "Zr", "N", "N", "N", "N", "N", "N", "N", "N", "N", "N", "N", "N", "N", "N", "N", "Zr", "Zr", "Zr", "Zr", "Zr", "Zr", "Zr", "Zr", "Zr", "Zr", "Zr", "Zr", "Zr", "Zr", "Zr", "N", "N", "N", "N", "N", "N", "N", "N", "N", "N", "N", "N", "N", "N", "N", "Zr", "Zr", "Zr", "Zr", "Zr", "Zr", "Zr", "Zr", "Zr", "Zr", "Zr", "Zr", "Zr", "Zr", "Zr", "N", "N", "N", "N", "N", "N", "N", "N", "N", "N", "N", "N", "N", "N", "N", "Zr", "Zr", "Zr", "Zr", "Zr", "Zr", "Zr", "Zr", "Zr", "Zr", "Zr", "Zr", "Zr", "Zr", "Zr", "N", "N", "N", "N", "N", "N", "N", "N", "N", "N", "N", "N", "N", "N", "N"], "positions_A": [[-21.374, 4.777, 17.131], [-19.667, 5.564, 18.716], [-23.265, 7.768, 17.144], [-21.599, 8.8, 18.673], [-17.884, 4.582, 17.257], [-16.02, 5.424, 18.588], [-19.702, 7.685, 17.427], [-17.872, 8.606, 18.811], [-21.539, 10.791, 17.175], [-19.774, 11.739, 18.604], [-14.347, 4.377, 17.035], [-12.546, 5.449, 18.336], [-16.156, 7.516, 17.293], [-14.236, 8.527, 18.493], [-18.045, 10.539, 17.268], [-16.181, 11.602, 18.476], [-10.806, 4.476, 16.926], [-9.075, 5.647, 18.259], [-12.488, 7.518, 17.0], [-10.743, 8.649, 18.359], [-14.526, 10.482, 17.032], [-12.725, 11.664, 18.299], [-7.296, 4.658, 16.932], [-5.589, 5.709, 18.383], [-8.886, 7.768, 16.979], [-7.211, 8.78, 18.49], [-10.954, 10.654, 16.952], [-9.198, 11.844, 18.308], [-14.01, 3.725, 13.947], [-10.799, 4.325, 13.959], [-7.577, 4.915, 13.956], [-4.372, 5.528, 13.917], [-1.183, 6.172, 13.902], [-13.393, 0.642, 13.947], [-10.18, 1.237, 13.936], [-6.984, 1.832, 13.901], [-3.79, 2.447, 13.902], [-0.588, 3.092, 13.923], [-12.827, -2.452, 13.904], [-9.636, -1.85, 13.931], [-6.429, -1.252, 13.949], [-3.214, -0.64, 13.946], [-0.007, 0.001, 13.916], [-14.715, -1.219, 13.997], [-11.517, -0.599, 13.982], [-8.303, -0.009, 13.983], [-5.098, 0.594, 13.99], [-1.896, 1.227, 14.013], [-15.913, 4.949, 13.996], [-12.704, 5.56, 13.998], [-9.493, 6.154, 14.004], [-6.288, 6.758, 14.004], [-3.088, 7.388, 14.0], [-15.298, 1.865, 14.006], [-12.088, 2.484, 13.995], [-8.884, 3.084, 13.987], [-5.678, 3.68, 13.993], [-2.475, 4.307, 13.99], [-15.899, 4.932, 11.652], [-12.695, 5.549, 11.652], [-9.492, 6.165, 11.652], [-6.288, 6.782, 11.652], [-3.085, 7.398, 11.652], [-15.306, 1.85, 11.652], [-12.102, 2.466, 11.652], [-8.898, 3.082, 11.652], [-5.695, 3.699, 11.652], [-2.492, 4.316, 11.652], [-14.712, -1.233, 11.652], [-11.509, -0.616, 11.652], [-8.305, 0.0, 11.652], [-5.102, 0.616, 11.652], [-1.898, 1.233, 11.652], [-0.593, 3.082, 11.759], [-13.407, 0.616, 11.759], [-10.204, 1.233, 11.759], [-7.0, 1.85, 11.759], [-3.797, 2.466, 11.759], [0.0, 0.0, 11.759], [-12.814, -2.466, 11.759], [-9.61, -1.85, 11.759], [-6.407, -1.233, 11.759], [-3.204, -0.616, 11.759], [-1.186, 6.165, 11.759], [-14.0, 3.699, 11.759], [-10.797, 4.316, 11.759], [-7.593, 4.932, 11.759], [-4.39, 5.549, 11.759], [0.0, 0.0, 9.423], [-12.814, -2.466, 9.423], [-9.61, -1.85, 9.423], [-6.407, -1.233, 9.423], [-3.204, -0.616, 9.423], [-1.186, 6.165, 9.423], [-14.0, 3.699, 9.423], [-10.797, 4.316, 9.423], [-7.593, 4.932, 9.423], [-4.39, 5.549, 9.423], [-0.593, 3.082, 9.423], [-13.407, 0.616, 9.423], [-10.204, 1.233, 9.423], [-7.0, 1.85, 9.423], [-3.797, 2.466, 9.423], [-2.492, 4.316, 9.342], [-15.306, 1.85, 9.342], [-12.102, 2.466, 9.342], [-8.898, 3.082, 9.342], [-5.695, 3.699, 9.342], [-1.898, 1.233, 9.342], [-14.712, -1.233, 9.342], [-11.509, -0.616, 9.342], [-8.305, 0.0, 9.342], [-5.102, 0.616, 9.342], [-3.085, 7.398, 9.342], [-15.899, 4.932, 9.342], [-12.695, 5.549, 9.342], [-9.492, 6.165, 9.342], [-6.288, 6.782, 9.342], [-1.898, 1.233, 7.202], [-14.712, -1.233, 7.202], [-11.509, -0.616, 7.202], [-8.305, 0.0, 7.202], [-5.102, 0.616, 7.202], [-3.085, 7.398, 7.202], [-15.899, 4.932, 7.202], [-12.695, 5.549, 7.202], [-9.492, 6.165, 7.202], [-6.288, 6.782, 7.202], [-2.492, 4.316, 7.202], [-15.306, 1.85, 7.202], [-12.102, 2.466, 7.202], [-8.898, 3.082, 7.202], [-5.695, 3.699, 7.202], [-4.39, 5.549, 7.0], [-1.186, 6.165, 7.0], [-14.0, 3.699, 7.0], [-10.797, 4.316, 7.0], [-7.593, 4.932, 7.0], [-3.797, 2.466, 7.0], [-0.593, 3.082, 7.0], [-13.407, 0.616, 7.0], [-10.204, 1.233, 7.0], [-7.0, 1.85, 7.0], [-3.204, -0.616, 7.0], [0.0, 0.0, 7.0], [-12.814, -2.466, 7.0], [-9.61, -1.85, 7.0], [-6.407, -1.233, 7.0]]}, "structure_after_dft": {"cell_A": [[-1.78, 9.248, 0.0], [-16.017, -3.083, 0.0], [0.0, 0.0, 25.811]], "symbols": ["As", "As", "As", "As", "As", "As", "As", "As", "As", "As", "As", "As", "As", "As", "As", "As", "As", "As", "As", "As", "As", "As", "As", "As", "As", "As", "As", "As", "Zr", "Zr", "Zr", "Zr", "Zr", "Zr", "Zr", "Zr", "Zr", "Zr", "Zr", "Zr", "Zr", "Zr", "Zr", "N", "N", "N", "N", "N", "N", "N", "N", "N", "N", "N", "N", "N", "N", "N", "Zr", "Zr", "Zr", "Zr", "Zr", "Zr", "Zr", "Zr", "Zr", "Zr", "Zr", "Zr", "Zr", "Zr", "Zr", "N", "N", "N", "N", "N", "N", "N", "N", "N", "N", "N", "N", "N", "N", "N", "Zr", "Zr", "Zr", "Zr", "Zr", "Zr", "Zr", "Zr", "Zr", "Zr", "Zr", "Zr", "Zr", "Zr", "Zr", "N", "N", "N", "N", "N", "N", "N", "N", "N", "N", "N", "N", "N", "N", "N", "Zr", "Zr", "Zr", "Zr", "Zr", "Zr", "Zr", "Zr", "Zr", "Zr", "Zr", "Zr", "Zr", "Zr", "Zr", "N", "N", "N", "N", "N", "N", "N", "N", "N", "N", "N", "N", "N", "N", "N"], "positions_A": [[-21.269, 4.721, 16.944], [-19.416, 5.389, 18.357], [-23.402, 7.741, 16.659], [-20.923, 9.009, 18.872], [-17.756, 4.742, 16.665], [-16.012, 5.249, 18.266], [-19.561, 7.621, 17.286], [-17.501, 8.379, 18.398], [-21.461, 10.653, 17.133], [-19.635, 11.156, 18.672], [-14.184, 4.259, 16.981], [-12.487, 5.429, 18.317], [-15.695, 7.336, 17.025], [-14.023, 8.494, 18.416], [-17.894, 10.396, 17.08], [-16.093, 11.487, 18.378], [-10.711, 4.456, 16.995], [-8.987, 5.626, 18.328], [-12.241, 7.538, 17.01], [-10.53, 8.727, 18.382], [-14.344, 10.44, 16.999], [-12.636, 11.656, 18.339], [-7.232, 4.666, 16.959], [-5.469, 5.726, 18.287], [-8.769, 7.709, 17.017], [-7.046, 8.982, 18.217], [-10.822, 10.693, 16.989], [-8.95, 11.823, 18.231], [-14.012, 3.736, 14.109], [-10.798, 4.333, 14.106], [-7.576, 4.914, 14.102], [-4.372, 5.522, 14.074], [-1.196, 6.182, 14.103], [-13.377, 0.647, 14.107], [-10.168, 1.237, 14.116], [-6.99, 1.816, 14.133], [-3.797, 2.456, 14.107], [-0.587, 3.111, 14.106], [-12.847, -2.433, 14.121], [-9.656, -1.834, 14.13], [-6.44, -1.253, 14.11], [-3.209, -0.652, 14.106], [-0.004, 0.006, 14.133], [-14.74, -1.207, 14.059], [-11.531, -0.6, 14.066], [-8.304, -0.018, 14.058], [-5.072, 0.568, 14.002], [-1.9, 1.228, 14.069], [-15.895, 4.95, 14.049], [-12.703, 5.556, 14.078], [-9.494, 6.153, 14.074], [-6.298, 6.759, 14.061], [-3.106, 7.39, 14.02], [-15.292, 1.878, 14.067], [-12.088, 2.489, 14.067], [-8.882, 3.08, 14.07], [-5.681, 3.688, 14.069], [-2.478, 4.317, 14.074], [-15.899, 4.932, 11.787], [-12.695, 5.549, 11.787], [-9.492, 6.165, 11.787], [-6.288, 6.782, 11.787], [-3.085, 7.398, 11.787], [-15.306, 1.85, 11.787], [-12.102, 2.466, 11.787], [-8.898, 3.082, 11.787], [-5.695, 3.699, 11.787], [-2.492, 4.316, 11.787], [-14.712, -1.233, 11.787], [-11.509, -0.616, 11.787], [-8.305, 0.0, 11.787], [-5.102, 0.616, 11.787], [-1.898, 1.233, 11.787], [-0.593, 3.082, 11.892], [-13.407, 0.616, 11.892], [-10.204, 1.233, 11.892], [-7.0, 1.85, 11.892], [-3.797, 2.466, 11.892], [0.0, 0.0, 11.892], [-12.814, -2.466, 11.892], [-9.61, -1.85, 11.892], [-6.407, -1.233, 11.892], [-3.204, -0.616, 11.892], [-1.186, 6.165, 11.892], [-14.0, 3.699, 11.892], [-10.797, 4.316, 11.892], [-7.593, 4.932, 11.892], [-4.39, 5.549, 11.892], [0.0, 0.0, 9.555], [-12.814, -2.466, 9.555], [-9.61, -1.85, 9.555], [-6.407, -1.233, 9.555], [-3.204, -0.616, 9.555], [-1.186, 6.165, 9.555], [-14.0, 3.699, 9.555], [-10.797, 4.316, 9.555], [-7.593, 4.932, 9.555], [-4.39, 5.549, 9.555], [-0.593, 3.082, 9.555], [-13.407, 0.616, 9.555], [-10.204, 1.233, 9.555], [-7.0, 1.85, 9.555], [-3.797, 2.466, 9.555], [-2.492, 4.316, 9.479], [-15.306, 1.85, 9.479], [-12.102, 2.466, 9.479], [-8.898, 3.082, 9.479], [-5.695, 3.699, 9.479], [-1.898, 1.233, 9.479], [-14.712, -1.233, 9.479], [-11.509, -0.616, 9.479], [-8.305, 0.0, 9.479], [-5.102, 0.616, 9.479], [-3.085, 7.398, 9.479], [-15.899, 4.932, 9.479], [-12.695, 5.549, 9.479], [-9.492, 6.165, 9.479], [-6.288, 6.782, 9.479], [-1.898, 1.233, 7.336], [-14.712, -1.233, 7.336], [-11.509, -0.616, 7.336], [-8.305, 0.0, 7.336], [-5.102, 0.616, 7.336], [-3.085, 7.398, 7.336], [-15.899, 4.932, 7.336], [-12.695, 5.549, 7.336], [-9.492, 6.165, 7.336], [-6.288, 6.782, 7.336], [-2.492, 4.316, 7.336], [-15.306, 1.85, 7.336], [-12.102, 2.466, 7.336], [-8.898, 3.082, 7.336], [-5.695, 3.699, 7.336], [-4.39, 5.549, 7.176], [-1.186, 6.165, 7.176], [-14.0, 3.699, 7.176], [-10.797, 4.316, 7.176], [-7.593, 4.932, 7.176], [-3.797, 2.466, 7.176], [-0.593, 3.082, 7.176], [-13.407, 0.616, 7.176], [-10.204, 1.233, 7.176], [-7.0, 1.85, 7.176], [-3.204, -0.616, 7.176], [0.0, 0.0, 7.176], [-12.814, -2.466, 7.176], [-9.61, -1.85, 7.176], [-6.407, -1.233, 7.176]]}}, {"contact_thickness": "5 planes", "contact_strains": [0.008, -0.0301], "area_A2": 153.61, "weight": 0.5, "values": {"electron_barrier_eV": 0.309, "hole_barrier_eV": 1.796, "work_function_of_slab_underside_eV": 2.242, "vacuum_level_change_on_adding_sheet_eV": 1.575, "rigid_work_of_separation_J_per_m2": 1.359, "spacing_between_outer_planes_A": 2.924}, "largest_force_eV_per_A": 0.051, "structure_from_learned_potential": {"cell_A": [[-1.78, 9.248, 0.0], [-16.017, -3.083, 0.0], [0.0, 0.0, 28.149]], "symbols": ["As", "As", "As", "As", "As", "As", "As", "As", "As", "As", "As", "As", "As", "As", "As", "As", "As", "As", "As", "As", "As", "As", "As", "As", "As", "As", "As", "As", "Zr", "Zr", "Zr", "Zr", "Zr", "Zr", "Zr", "Zr", "Zr", "Zr", "Zr", "Zr", "Zr", "Zr", "Zr", "N", "N", "N", "N", "N", "N", "N", "N", "N", "N", "N", "N", "N", "N", "N", "Zr", "Zr", "Zr", "Zr", "Zr", "Zr", "Zr", "Zr", "Zr", "Zr", "Zr", "Zr", "Zr", "Zr", "Zr", "N", "N", "N", "N", "N", "N", "N", "N", "N", "N", "N", "N", "N", "N", "N", "Zr", "Zr", "Zr", "Zr", "Zr", "Zr", "Zr", "Zr", "Zr", "Zr", "Zr", "Zr", "Zr", "Zr", "Zr", "N", "N", "N", "N", "N", "N", "N", "N", "N", "N", "N", "N", "N", "N", "N", "Zr", "Zr", "Zr", "Zr", "Zr", "Zr", "Zr", "Zr", "Zr", "Zr", "Zr", "Zr", "Zr", "Zr", "Zr", "N", "N", "N", "N", "N", "N", "N", "N", "N", "N", "N", "N", "N", "N", "N", "Zr", "Zr", "Zr", "Zr", "Zr", "Zr", "Zr", "Zr", "Zr", "Zr", "Zr", "Zr", "Zr", "Zr", "Zr", "N", "N", "N", "N", "N", "N", "N", "N", "N", "N", "N", "N", "N", "N", "N"], "positions_A": [[-21.369, 4.772, 19.461], [-19.668, 5.557, 21.052], [-23.255, 7.764, 19.479], [-21.6, 8.793, 21.02], [-17.886, 4.57, 19.596], [-16.018, 5.418, 20.921], [-19.703, 7.683, 19.772], [-17.869, 8.607, 21.149], [-21.532, 10.779, 19.518], [-19.774, 11.735, 20.952], [-14.347, 4.373, 19.362], [-12.541, 5.445, 20.653], [-16.16, 7.512, 19.629], [-14.235, 8.526, 20.819], [-18.045, 10.543, 19.609], [-16.173, 11.603, 20.806], [-10.804, 4.471, 19.24], [-9.072, 5.641, 20.571], [-12.49, 7.516, 19.322], [-10.741, 8.646, 20.676], [-14.526, 10.479, 19.355], [-12.722, 11.661, 20.616], [-7.29, 4.655, 19.248], [-5.59, 5.703, 20.708], [-8.882, 7.766, 19.298], [-7.21, 8.771, 20.817], [-10.953, 10.65, 19.269], [-9.198, 11.842, 20.624], [-14.012, 3.725, 16.258], [-10.8, 4.324, 16.272], [-7.576, 4.914, 16.268], [-4.373, 5.529, 16.224], [-1.184, 6.171, 16.211], [-13.394, 0.641, 16.258], [-10.18, 1.237, 16.246], [-6.985, 1.832, 16.209], [-3.79, 2.448, 16.212], [-0.589, 3.091, 16.232], [-12.828, -2.452, 16.212], [-9.637, -1.85, 16.241], [-6.43, -1.252, 16.26], [-3.214, -0.639, 16.255], [-0.006, 0.002, 16.225], [-14.715, -1.218, 16.324], [-11.517, -0.598, 16.308], [-8.304, -0.009, 16.308], [-5.099, 0.594, 16.316], [-1.897, 1.227, 16.34], [-15.913, 4.948, 16.322], [-12.705, 5.56, 16.324], [-9.495, 6.154, 16.327], [-6.288, 6.759, 16.329], [-3.088, 7.388, 16.327], [-15.299, 1.865, 16.332], [-12.089, 2.484, 16.32], [-8.884, 3.083, 16.311], [-5.678, 3.68, 16.318], [-2.477, 4.308, 16.317], [-15.899, 4.932, 13.988], [-12.695, 5.549, 13.988], [-9.492, 6.165, 13.988], [-6.288, 6.782, 13.988], [-3.085, 7.398, 13.988], [-15.306, 1.85, 13.988], [-12.102, 2.466, 13.988], [-8.898, 3.082, 13.988], [-5.695, 3.699, 13.988], [-2.492, 4.316, 13.988], [-14.712, -1.233, 13.988], [-11.509, -0.616, 13.988], [-8.305, 0.0, 13.988], [-5.102, 0.616, 13.988], [-1.898, 1.233, 13.988], [-0.593, 3.082, 14.038], [-13.407, 0.616, 14.038], [-10.204, 1.233, 14.038], [-7.0, 1.85, 14.038], [-3.797, 2.466, 14.038], [0.0, 0.0, 14.038], [-12.814, -2.466, 14.038], [-9.61, -1.85, 14.038], [-6.407, -1.233, 14.038], [-3.204, -0.616, 14.038], [-1.186, 6.165, 14.038], [-14.0, 3.699, 14.038], [-10.797, 4.316, 14.038], [-7.593, 4.932, 14.038], [-4.39, 5.549, 14.038], [0.0, 0.0, 11.7], [-12.814, -2.466, 11.7], [-9.61, -1.85, 11.7], [-6.407, -1.233, 11.7], [-3.204, -0.616, 11.7], [-1.186, 6.165, 11.7], [-14.0, 3.699, 11.7], [-10.797, 4.316, 11.7], [-7.593, 4.932, 11.7], [-4.39, 5.549, 11.7], [-0.593, 3.082, 11.7], [-13.407, 0.616, 11.7], [-10.204, 1.233, 11.7], [-7.0, 1.85, 11.7], [-3.797, 2.466, 11.7], [-2.492, 4.316, 11.697], [-15.306, 1.85, 11.697], [-12.102, 2.466, 11.697], [-8.898, 3.082, 11.697], [-5.695, 3.699, 11.697], [-1.898, 1.233, 11.697], [-14.712, -1.233, 11.697], [-11.509, -0.616, 11.697], [-8.305, 0.0, 11.697], [-5.102, 0.616, 11.697], [-3.085, 7.398, 11.697], [-15.899, 4.932, 11.697], [-12.695, 5.549, 11.697], [-9.492, 6.165, 11.697], [-6.288, 6.782, 11.697], [-1.898, 1.233, 9.411], [-14.712, -1.233, 9.411], [-11.509, -0.616, 9.411], [-8.305, 0.0, 9.411], [-5.102, 0.616, 9.411], [-3.085, 7.398, 9.411], [-15.899, 4.932, 9.411], [-12.695, 5.549, 9.411], [-9.492, 6.165, 9.411], [-6.288, 6.782, 9.411], [-2.492, 4.316, 9.411], [-15.306, 1.85, 9.411], [-12.102, 2.466, 9.411], [-8.898, 3.082, 9.411], [-5.695, 3.699, 9.411], [-4.39, 5.549, 9.378], [-1.186, 6.165, 9.378], [-14.0, 3.699, 9.378], [-10.797, 4.316, 9.378], [-7.593, 4.932, 9.378], [-3.797, 2.466, 9.378], [-0.593, 3.082, 9.378], [-13.407, 0.616, 9.378], [-10.204, 1.233, 9.378], [-7.0, 1.85, 9.378], [-3.204, -0.616, 9.378], [0.0, 0.0, 9.378], [-12.814, -2.466, 9.378], [-9.61, -1.85, 9.378], [-6.407, -1.233, 9.378], [-3.797, 2.466, 7.209], [-0.593, 3.082, 7.209], [-13.407, 0.616, 7.209], [-10.204, 1.233, 7.209], [-7.0, 1.85, 7.209], [-3.204, -0.616, 7.209], [0.0, 0.0, 7.209], [-12.814, -2.466, 7.209], [-9.61, -1.85, 7.209], [-6.407, -1.233, 7.209], [-4.39, 5.549, 7.209], [-1.186, 6.165, 7.209], [-14.0, 3.699, 7.209], [-10.797, 4.316, 7.209], [-7.593, 4.932, 7.209], [-6.288, 6.782, 7.0], [-3.085, 7.398, 7.0], [-15.899, 4.932, 7.0], [-12.695, 5.549, 7.0], [-9.492, 6.165, 7.0], [-5.695, 3.699, 7.0], [-2.492, 4.316, 7.0], [-15.306, 1.85, 7.0], [-12.102, 2.466, 7.0], [-8.898, 3.082, 7.0], [-5.102, 0.616, 7.0], [-1.898, 1.233, 7.0], [-14.712, -1.233, 7.0], [-11.509, -0.616, 7.0], [-8.305, 0.0, 7.0]]}, "structure_after_dft": {"cell_A": [[-1.78, 9.248, 0.0], [-16.017, -3.083, 0.0], [0.0, 0.0, 28.149]], "symbols": ["As", "As", "As", "As", "As", "As", "As", "As", "As", "As", "As", "As", "As", "As", "As", "As", "As", "As", "As", "As", "As", "As", "As", "As", "As", "As", "As", "As", "Zr", "Zr", "Zr", "Zr", "Zr", "Zr", "Zr", "Zr", "Zr", "Zr", "Zr", "Zr", "Zr", "Zr", "Zr", "N", "N", "N", "N", "N", "N", "N", "N", "N", "N", "N", "N", "N", "N", "N", "Zr", "Zr", "Zr", "Zr", "Zr", "Zr", "Zr", "Zr", "Zr", "Zr", "Zr", "Zr", "Zr", "Zr", "Zr", "N", "N", "N", "N", "N", "N", "N", "N", "N", "N", "N", "N", "N", "N", "N", "Zr", "Zr", "Zr", "Zr", "Zr", "Zr", "Zr", "Zr", "Zr", "Zr", "Zr", "Zr", "Zr", "Zr", "Zr", "N", "N", "N", "N", "N", "N", "N", "N", "N", "N", "N", "N", "N", "N", "N", "Zr", "Zr", "Zr", "Zr", "Zr", "Zr", "Zr", "Zr", "Zr", "Zr", "Zr", "Zr", "Zr", "Zr", "Zr", "N", "N", "N", "N", "N", "N", "N", "N", "N", "N", "N", "N", "N", "N", "N", "Zr", "Zr", "Zr", "Zr", "Zr", "Zr", "Zr", "Zr", "Zr", "Zr", "Zr", "Zr", "Zr", "Zr", "Zr", "N", "N", "N", "N", "N", "N", "N", "N", "N", "N", "N", "N", "N", "N", "N"], "positions_A": [[-21.317, 4.871, 19.187], [-19.467, 5.633, 20.567], [-23.401, 7.85, 18.91], [-21.036, 9.181, 21.026], [-17.786, 4.888, 18.929], [-16.057, 5.445, 20.536], [-19.59, 7.85, 19.477], [-17.584, 8.594, 20.695], [-21.44, 10.939, 19.38], [-19.718, 11.329, 21.059], [-14.23, 4.421, 19.256], [-12.497, 5.566, 20.578], [-15.775, 7.544, 19.321], [-14.082, 8.646, 20.721], [-17.94, 10.686, 19.464], [-16.087, 11.693, 20.734], [-10.74, 4.571, 19.241], [-8.996, 5.722, 20.558], [-12.322, 7.66, 19.275], [-10.582, 8.79, 20.619], [-14.384, 10.612, 19.316], [-12.628, 11.781, 20.618], [-7.237, 4.764, 19.2], [-5.501, 5.884, 20.533], [-8.805, 7.805, 19.241], [-7.087, 9.079, 20.454], [-10.834, 10.805, 19.258], [-8.951, 11.928, 20.478], [-14.011, 3.739, 16.325], [-10.798, 4.338, 16.321], [-7.574, 4.916, 16.316], [-4.364, 5.515, 16.292], [-1.188, 6.172, 16.311], [-13.381, 0.658, 16.316], [-10.167, 1.248, 16.316], [-6.978, 1.817, 16.34], [-3.796, 2.45, 16.307], [-0.592, 3.098, 16.298], [-12.843, -2.433, 16.308], [-9.653, -1.833, 16.324], [-6.446, -1.258, 16.321], [-3.215, -0.656, 16.32], [-0.006, 0.001, 16.347], [-14.737, -1.21, 16.318], [-11.527, -0.591, 16.333], [-8.306, -0.011, 16.331], [-5.078, 0.57, 16.283], [-1.9, 1.217, 16.324], [-15.898, 4.949, 16.32], [-12.704, 5.567, 16.344], [-9.494, 6.158, 16.34], [-6.291, 6.756, 16.324], [-3.105, 7.385, 16.298], [-15.293, 1.866, 16.346], [-12.089, 2.492, 16.337], [-8.884, 3.085, 16.338], [-5.683, 3.686, 16.337], [-2.477, 4.306, 16.347], [-15.899, 4.932, 14.053], [-12.695, 5.549, 14.053], [-9.492, 6.165, 14.053], [-6.288, 6.782, 14.053], [-3.085, 7.398, 14.053], [-15.306, 1.85, 14.053], [-12.102, 2.466, 14.053], [-8.898, 3.082, 14.053], [-5.695, 3.699, 14.053], [-2.492, 4.316, 14.053], [-14.712, -1.233, 14.053], [-11.509, -0.616, 14.053], [-8.305, 0.0, 14.053], [-5.102, 0.616, 14.053], [-1.898, 1.233, 14.053], [-0.593, 3.082, 14.066], [-13.407, 0.616, 14.066], [-10.204, 1.233, 14.066], [-7.0, 1.85, 14.066], [-3.797, 2.466, 14.066], [0.0, 0.0, 14.066], [-12.814, -2.466, 14.066], [-9.61, -1.85, 14.066], [-6.407, -1.233, 14.066], [-3.204, -0.616, 14.066], [-1.186, 6.165, 14.066], [-14.0, 3.699, 14.066], [-10.797, 4.316, 14.066], [-7.593, 4.932, 14.066], [-4.39, 5.549, 14.066], [0.0, 0.0, 11.741], [-12.814, -2.466, 11.741], [-9.61, -1.85, 11.741], [-6.407, -1.233, 11.741], [-3.204, -0.616, 11.741], [-1.186, 6.165, 11.741], [-14.0, 3.699, 11.741], [-10.797, 4.316, 11.741], [-7.593, 4.932, 11.741], [-4.39, 5.549, 11.741], [-0.593, 3.082, 11.741], [-13.407, 0.616, 11.741], [-10.204, 1.233, 11.741], [-7.0, 1.85, 11.741], [-3.797, 2.466, 11.741], [-2.492, 4.316, 11.757], [-15.306, 1.85, 11.757], [-12.102, 2.466, 11.757], [-8.898, 3.082, 11.757], [-5.695, 3.699, 11.757], [-1.898, 1.233, 11.757], [-14.712, -1.233, 11.757], [-11.509, -0.616, 11.757], [-8.305, 0.0, 11.757], [-5.102, 0.616, 11.757], [-3.085, 7.398, 11.757], [-15.899, 4.932, 11.757], [-12.695, 5.549, 11.757], [-9.492, 6.165, 11.757], [-6.288, 6.782, 11.757], [-1.898, 1.233, 9.461], [-14.712, -1.233, 9.461], [-11.509, -0.616, 9.461], [-8.305, 0.0, 9.461], [-5.102, 0.616, 9.461], [-3.085, 7.398, 9.461], [-15.899, 4.932, 9.461], [-12.695, 5.549, 9.461], [-9.492, 6.165, 9.461], [-6.288, 6.782, 9.461], [-2.492, 4.316, 9.461], [-15.306, 1.85, 9.461], [-12.102, 2.466, 9.461], [-8.898, 3.082, 9.461], [-5.695, 3.699, 9.461], [-4.39, 5.549, 9.455], [-1.186, 6.165, 9.455], [-14.0, 3.699, 9.455], [-10.797, 4.316, 9.455], [-7.593, 4.932, 9.455], [-3.797, 2.466, 9.455], [-0.593, 3.082, 9.455], [-13.407, 0.616, 9.455], [-10.204, 1.233, 9.455], [-7.0, 1.85, 9.455], [-3.204, -0.616, 9.455], [0.0, 0.0, 9.455], [-12.814, -2.466, 9.455], [-9.61, -1.85, 9.455], [-6.407, -1.233, 9.455], [-3.797, 2.466, 7.272], [-0.593, 3.082, 7.272], [-13.407, 0.616, 7.272], [-10.204, 1.233, 7.272], [-7.0, 1.85, 7.272], [-3.204, -0.616, 7.272], [0.0, 0.0, 7.272], [-12.814, -2.466, 7.272], [-9.61, -1.85, 7.272], [-6.407, -1.233, 7.272], [-4.39, 5.549, 7.272], [-1.186, 6.165, 7.272], [-14.0, 3.699, 7.272], [-10.797, 4.316, 7.272], [-7.593, 4.932, 7.272], [-6.288, 6.782, 7.089], [-3.085, 7.398, 7.089], [-15.899, 4.932, 7.089], [-12.695, 5.549, 7.089], [-9.492, 6.165, 7.089], [-5.695, 3.699, 7.089], [-2.492, 4.316, 7.089], [-15.306, 1.85, 7.089], [-12.102, 2.466, 7.089], [-8.898, 3.082, 7.089], [-5.102, 0.616, 7.089], [-1.898, 1.233, 7.089], [-14.712, -1.233, 7.089], [-11.509, -0.616, 7.089], [-8.305, 0.0, 7.089]]}}], "notes_on_the_results": {"notes": ["in the first cell, the atoms of the sheet's lowest plane lie from 2.57 to 3.20 Å over the contact's top plane, and the barriers are means over places that differ by up to 0.57 eV", "in the second cell, the atoms of the sheet's lowest plane lie from 2.59 to 3.15 Å over the contact's top plane, and the barriers are means over places that differ by up to 0.63 eV", "a bond in the sheet has changed by over 10%, so the barriers only say where the free sheet's edges would lie"]}, "run_times": ["starting structure from the learned potential PET-MAD, 2 runs (148 to 178 atoms): 74 to 85 s each on 16 vCPUs (AMD EPYC).", "r²SCAN+rVV10 relaxation in our DFT code, 3 runs (148 to 178 atoms): 202 to 3,060 s each on 60 vCPUs (AMD EPYC).", "r²SCAN+rVV10 single point in our DFT code, 2 runs (148 to 178 atoms): 197 to 309 s each on 60 vCPUs (AMD EPYC).", "r²SCAN+rVV10 single points on the whole and its two parts in our DFT code, 2 runs (148 to 178 atoms): 208 to 962 s each on 60 vCPUs (AMD EPYC)."]}